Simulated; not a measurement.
{"title": "Electromigration: the electrons' wind on Ca as it jumps into a vacancy of CaSi", "method": "Plane-wave PAW DFT, at 570 eV with a Fermi–Dirac smearing of 0.1 eV and no spin–orbit coupling, in a cell of 128 sites at the cold lattice. r²SCAN relaxed this named jump's ends, from shaken starts, and its path, by a nudged elastic band of five images that also tried three routes to the side, and searched its start and top for lower electronic states. Other routes through the crystal weren't searched here. On a spline through that band, and with no further relaxation, 13 images (half of them by symmetry) gave self-consistent Hamiltonians on 3×3×3 k-points, which the program projected on s, p and d orbitals on 2×2×2. The highest energy is that of a parabola through the top three. The wind is from our own script, and not from that program. It sets each Hamiltonian into the infinite crystal, solves for the scattered waves at the Fermi level (broadened by 0.06 eV) to all orders, fills them as a current would with one relaxation time for all, and sums their work on the atom and its yielding neighbours. Between images it interpolates the Hamiltonians by a cubic, and takes more points of that wherever the force peaks. PBEsol, RPBE and LAK take the same path, scaled to each one's own volume of the crystal, and start from the same spin state. This is a jump in the bulk, whereas atoms in a thin line mostly move along its boundaries and faces. LAK's energies aren't given.", "our tests": "From cells of 64 sites to ones of 108 or 125, r²SCAN's K changed by 1 to 11% for the own atoms of Al, Cu and Mo, by 9 µΩ·cm (over half of a value near zero) for Rh's, and by 40% for Ni in NiAl. From about 100 sites to twice as many, it changed by 7% for that jump and by 4% for one of Al in CuAl2. Twice as many images changed it by 2% or less for Mn in Cu and Nb in Al3Nb, by 3 and 12 µΩ·cm (17% and nearly all, of values near zero) for Ir in IrAl and Rh in RhSi, and by 6 to 48% for Co in Cu, Rh, Ir, W and Co2Si, whose electronic state seems to switch on the way. A band of 11 images changed it by at most 5% in five crooked jumps, and twice the broadening raised Mo's by 11%. On unrelaxed jumps in PBEsol, a rough second route through the program's own linear response gave the force at the top within about 15% in Cu and Al and 35% in Mo. The single relaxation time is untested, and matters most where electrons and holes nearly cancel.", "lab check": "This method missed its lab check. Against 14 firmly measured effective charges times resistivities, nearly all in noble or simple metals, the main method had the wrong sign in 1 (sodium, whose cold cell distorted), and erred by a factor of 1.7 on average, with a wrong sign counted as tenfold. Against 14 less certain ones it had the wrong sign in 4, and the factor was 3.3. In transition metals its sign was wrong in 3 of 4. Most measurements include the direct force, and laboratories differ severalfold. We found none for Ru, Mo, Rh, Ir, W or a compound.", "host": {"formula": "CaSi", "structure": "CrB type", "space group": "Cmcm (63)", "a, b and c in r²SCAN, Å": [4.542, 10.705, 3.899]}, "jump": {"sites": "from the Ca site to another", "length, Å": 3.83, "in units of a, b and c": [-0.5, -0.22, -0.5], "its path, in r²SCAN": "With its copies this jump leads only within layers. By itself it then carries matter only that way, so K along the jump needn't be that of the drift."}, "result": {"about": "K is the current's work over the whole jump, divided by the jump's length, the charge e and the current density. It's negative where the atom is pushed along the electrons' flow, towards the anode, and K over the metal's resistivity is the wind's part of this jump's effective charge Z*. The field's direct force isn't in it. An element's measured Z* combines all the jumps that carry it through the crystal, and a solute's also has the flow of vacancies around it.", "the wind's coefficient K, in µΩ·cm, for a current along the jump": {"r²SCAN": 20, "PBEsol": -3, "RPBE": 8, "LAK": 45}, "K with the Fermi level 0.05 eV lower and higher, in r²SCAN": [23, 15], "direction": "The direction is uncertain, as a value lies within 20 µΩ·cm of zero or changes sign with the Fermi level.", "K for other currents, over the jump's length in their direction, in r²SCAN": {"along a": 2, "along b": 35, "along c": 20}, "the size of its mean force at 10 MA/cm², in r²SCAN, eV/µm": 0.02, "the highest energy over the start, with no current, eV": {"r²SCAN": 1.26, "PBEsol": 1.22, "RPBE": 1.15}, "rates": {"about": "The common logarithm of (kT/h) exp(−E/kT), per second, for this jump once the vacancy is there, with the highest energy as E. The prefactor is assumed, so it may be a power of ten or two off. In our tests, larger cells changed such barriers by up to 7%, or by up to about 2.5 powers of ten at 105 °C.", "105 °C": {"r²SCAN": -3.9, "PBEsol": -3.4, "RPBE": -2.4}, "400 °C": {"r²SCAN": 3.7, "PBEsol": 4.0, "RPBE": 4.5}}}, "along the path, in r²SCAN": {"the atom's progress along the jump at each image, Å": [0.09, 0.34, 0.62, 0.93, 1.26, 1.59, 1.91, 2.24, 2.57, 2.9, 3.21, 3.48, 3.74], "energy at each image, eV": [0.0, 0.09, 0.32, 0.63, 0.94, 1.17, 1.26, 1.17, 0.94, 0.63, 0.32, 0.09, 0.0], "K in each stretch between images, µΩ·cm": [34, 64, 81, 48, -19, -71, -71, -19, 48, 81, 64, 34], "its nearest atoms in r²SCAN, Å": {"at the start": ["1 Si at 3.05", "1 Si at 3.08", "1 Si at 3.09", "1 Si at 3.12", "1 Si at 3.16", "1 Si at 3.20", "1 Si at 3.23", "1 Ca at 3.56", "1 Ca at 3.61"], "at the top": ["2 Si at 2.78"]}, "the whole defect's resistivity, µΩ·cm per at.%": {"by our script, with Ziman's formula, along the jump": {"at the start": 44.0, "at the middle image": 55.4}, "at the start, as a mean over directions": {"by that formula": 41.6, "by the program's own solver, in r²SCAN": 33.5}}}, "series": ["The electrons' wind on the host atoms in conductors for wiring"], "structures, in r²SCAN": {"crystal": {"primitive vectors, Å": [[0.0, 0.0, -3.899], [-4.5422, 0.0, 0.0], [-2.2711, 5.3524, 0.0]], "atoms, Å": ["Ca -2.2711 3.8699 -2.9242", "Ca -4.5422 1.4825 -0.9747", "Si -2.2711 0.7349 -2.9242", "Si -4.5422 4.6175 -0.9747"], "supercell, in primitive vectors": [[4, 0, 0], [-2, -1, -2], [-2, 3, -2]]}, "the jump's two sites, Å": [[-2.2711, 3.8699, -2.9242], [-4.5422, 1.4825, -4.8737]], "the atom and its nearest at the start, from its first site": ["Ca -0.061 -0.047 -0.049", "Si -2.27 0.855 -1.95", "Si -2.27 0.754 1.937", "Si 2.255 0.727 -1.95", "Si 0.041 -3.161 0.005", "Si 2.26 0.735 1.942", "Si -2.27 2.272 0.019", "Si 2.26 2.202 -0.004", "Ca 0.004 2.968 -1.95", "Ca 0.002 2.961 1.946", "Ca -2.27 -2.403 1.908", "Ca -0.061 -0.047 -3.852", "Ca 2.293 -2.406 -1.95", "Ca 2.272 -2.389 1.94", "Ca -0.002 -0.012 3.89", "Ca -4.481 -0.046 -0.049", "Ca 4.542 -0.002 0.001", "Si 0.061 -4.602 -1.95", "Si 0.04 -3.161 -3.905", "Si 0.013 -4.622 1.946"], "the atom and its nearest at the top, from its first site": ["Ca -1.136 -1.194 -0.975", "Si 0.142 -3.396 0.132", "Si -2.413 1.009 -2.082", "Ca -2.232 -2.455 2.029", "Ca -0.039 0.067 -3.978", "Si -2.291 0.68 1.852", "Si 0.02 -3.068 -3.801", "Ca -4.572 0.017 -0.05", "Ca 2.301 -2.404 -1.899", "Si -2.337 2.259 -0.016", "Si 0.066 -4.646 -1.934", "Si -4.447 -3.086 -0.02", "Si 2.176 0.699 -1.929", "Ca -0.009 2.893 -1.913", "Ca -2.262 -5.28 -0.036", "Ca -4.523 -0.028 -3.892", "Ca 2.252 -2.36 1.943", "Si -2.299 2.368 -4.014", "Si 0.028 -4.755 2.065"]}, "run_times": ["r²SCAN relaxation of the perfect crystal (4 atoms): 26 s on 8 vCPUs (AMD EPYC).", "r²SCAN relaxations and nudged elastic band in the DFT code, in which at least one calculation stopped for want of memory (127 atoms): 3,964 s on 16 vCPUs (Intel Xeon 6975P-C).", "r²SCAN relaxations and nudged elastic band in the DFT code (127 atoms): 114 s on one H100.", "r²SCAN single points along a jump, with their models in local orbitals, in the DFT code (127 atoms): 2,548 s on 32 vCPUs (AMD EPYC).", "PBEsol stresses of the perfect crystal, for its volume, in the DFT code (4 atoms): 43 s on 8 vCPUs (AMD EPYC).", "PBEsol single points along a jump, with their models in local orbitals, in the DFT code (127 atoms): 4,631 s on 32 vCPUs (Intel Xeon).", "RPBE stresses of the perfect crystal, for its volume, in the DFT code (4 atoms): 46 s on 8 vCPUs (AMD EPYC).", "RPBE single points along a jump, with their models in local orbitals, in the DFT code (127 atoms): 3,300 s on 32 vCPUs (Intel Xeon).", "LAK stresses of the perfect crystal, for its volume, in the DFT code (4 atoms): 44 s on 8 vCPUs (AMD EPYC).", "LAK single points along a jump, with their models in local orbitals, in the DFT code (127 atoms): 6,062 s on 32 vCPUs (AMD EPYC 9755).", "r²SCAN residual resistivity in the DFT code (127 atoms): 431 s on 16 vCPUs (Intel Xeon 6975P-C)."]}